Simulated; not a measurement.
{"formula": "Hg2NpO4", "space_group": "P-1", "property": "relaxed structure and formation energy", "method": {"name": "r²SCAN+rVV10", "program": "dft", "known_error": "On compounds of Pa to Cm in our tests, with or without rVV10, it missed over 50 measured formation enthalpies by 0.07 to 0.08 eV per atom and 147 volumes by 2.2% on average."}, "notes": ["A learned potential took the relaxation's first steps, and DFT finished it. No distortion of lower symmetry was looked for, except any that an order of spins or orbitals brings, so the crystal may be unstable against one.", "The values with spin–orbit coupling rest on a further run, with no atom moved and the spins started along c. All the others leave it out. With Pa to Cm we haven't tested the coupling's effect on the formation energy against measurement, and it can differ much between functionals and between programs.", "The hull is built from a list of measured and predicted phases of these elements, in the same method. Most of those were relaxed by a learned potential and then loosely by DFT, which in a few left the potential's cell as it was.", "In our tests the cohesive energies of Th to Cm missed by up to 1 eV per atom.", "A label such as O1 counts that element's sites, in the structure's order.", "Our list of phases has no other structure of this formula, so none was compared.", "A partly filled 5f shell has several states in r²SCAN, and a calculation can end in one that is up to 0.1 eV per atom above the lowest, with another gap and another ranking of the magnetic orders.", "The moments on neptunium are the spins alone, without the orbital moment, which opposes the spin and is usually as large or larger. The real moments on neptunium, and their order, may be quite different, or they may vanish.", "Neptunium has no stable isotope, so this crystal is radioactive.", "Its gap is called direct or indirect in the zone of the magnetic cell, which is twice as large as the crystal's primitive cell and folds its bands. r²SCAN puts the filled 5f levels of neptunium too high and the empty ones too low, so the real gap may be much wider than r²SCAN's, as it was by 1.5 to 2 eV in our tests of three dioxides.", "With spin–orbit coupling a gap in r²SCAN+rVV10 is usually too narrow, so it needn't be nearer the real one than the gap without.", "r²SCAN+rVV10 can choose the wrong magnetic order, or give one to a crystal that really has none."], "structure": {"cell": {"a": 3.419, "b": 5.402, "c": 6.819, "alpha": 97.54, "beta": 104.53, "gamma": 104.48}, "sites": [["Hg", "2i", 0.3069, 0.3414, 0.5924], ["Np", "1a", 0, 0, 0], ["O", "2i", 0.107, 0.9065, 0.2782], ["O", "2i", 0.413, 0.7605, 0.9157]], "relaxed_in": "r²SCAN+rVV10", "before_relaxation": {"source": "a calculated one from the Alexandria database", "space_group": "P-1", "cell": {"a": 3.458, "b": 5.602, "c": 6.983, "alpha": 97.53, "beta": 100.78, "gamma": 101.99}, "sites": [["Hg", "2i", 0.318, 0.336, 0.5907], ["Np", "1a", 0, 0, 0], ["O", "2i", 0.076, 0.9051, 0.2724], ["O", "2i", 0.4509, 0.7744, 0.9205]]}}, "values": {"formation_energy_eV_per_atom": -1.831, "energy_above_hull_meV_per_atom": 14, "cohesive_energy_eV_per_atom": 4.37, "band_gap_eV": 1.34, "gap_is_direct": false, "least_direct_gap_eV": 1.36, "density_g_per_cm3": 10.1, "volume_Å3_per_atom": 16.5, "magnetic_order": "antiferromagnetic", "kind_of_order_is_decided_in_this_method": true, "net_moment_μB_per_formula_unit": 0.0, "formation_energy_with_spin_orbit_eV_per_atom": -1.861, "band_gap_with_spin_orbit_eV": 1.08, "dimensions_of_bonding": 2, "is_polar": false, "nearest_neighbours_Å": {"Np–O": 1.99, "Hg–O": 2.14}, "neighbours": {"Hg": "4 O (1 at 2.14 and 3 at 2.71 to 2.83 Å) and 1 Hg at 2.56 Å [HgO₄, with angles of 75 to 173°]", "Np": "6 O (2 at 1.99, 2 at 2.00 and 2 at 2.26 Å) [NpO₆ octahedron, uneven bonds, angles 73 to 107°]", "O1": "1 Np at 2.00 Å and 3 Hg (1 at 2.14, 1 at 2.71 and 1 at 2.78 Å)", "O2": "2 Np at 1.99 and 2.26 Å (107° apart) and 1 Hg at 2.83 Å"}, "shortest_distances_of_other_pairs_Å": {"Np–Np": 3.42, "Hg–Np": 3.75}, "lowest_mixture_of_other_formulas": [{"formula": "HgO", "space_group": "Pnma", "share_of_atoms": 0.571, "formation_energy_eV_per_atom": -0.448, "structure_is_from": "the Materials Project"}, {"formula": "NpO2", "space_group": "Fm-3m", "share_of_atoms": 0.429, "formation_energy_eV_per_atom": -3.705, "structure_is_from": "the Materials Project"}], "energy_above_that_mixture_meV_per_atom": 14}, "notes_on_the_results": {"notes": ["Through its 4 O, Hg shares edges with 2 Hg, and corners with 2 Hg (Hg–O–Hg 89°) and 5 Np. Through its 6 O, Np shares edges with 2 Np, and corners with 10 Hg.", "The strongest bonds, judged by their lengths, form layers, and the shortest contact between those is Hg–O at 2.78 Å.", "The formation energy is relative to solid Hg, α-Np and O₂ molecules."]}, "run_times": {"relaxation_and_ground_state": ["The learned potential PET-OMat, first guess at the structure, which DFT may not use (7 atoms): 8 s on 4 vCPUs (Intel Xeon).", "r²SCAN+rVV10 single point, 17 runs: from 8 s (7 atoms, 60 k-points, light settings) to 90 s (28 atoms, 16 k-points, spin-polarised, light settings) on 4 vCPUs, summing to 10 min.", "r²SCAN+rVV10 single point, 4 runs (spin-polarised): from 5 s (14 atoms, 30 k-points, light settings) to 9 s (14 atoms, 80 k-points, light settings) on one H100 GPU, summing to 27 s.", "r²SCAN+rVV10 single point, 12 runs (spin-polarised, light settings): from 11 s (14 atoms, 32 k-points) to 46 s (28 atoms, 16 k-points) on 16 vCPUs, summing to 5.0 min.", "r²SCAN+rVV10 relaxation, 2 runs (7 atoms, 84 k-points, spin-polarised): 39 s (2 steps) and 5.9 min (23 steps) on 4 vCPUs (AMD EPYC 9R45).", "r²SCAN+rVV10 relaxation, 2 runs (spin-polarised): 68 s (14 atoms, 189 k-points, 3 steps) and 84 s (7 atoms, 385 k-points, 8 steps) on 16 vCPUs (AMD EPYC).", "r²SCAN+rVV10 relaxation (7 atoms, 378 k-points, spin-polarised, 8 steps): 37 s on one H100 GPU.", "r²SCAN+rVV10 single point with band energies (14 atoms, 189 k-points, bands at 156 k-points, spin-polarised): 13 s on one H100 GPU.", "r²SCAN+rVV10 single point with band energies, 3 runs (14 atoms, spin-polarised): from 43 s (36 k-points, bands at 13 k-points) to 2.0 min (189 k-points, bands at 15 k-points) on 4 vCPUs, summing to 4.4 min.", "r²SCAN+rVV10+SOC single point with band energies (14 atoms, 36 k-points, bands at 13 k-points): 4.4 min on 4 vCPUs (AMD EPYC 9R45).", "r²SCAN+rVV10+SOC single point with band energies (14 atoms, 36 k-points, with a search for the band edges over many further k-points): 6.3 min on 16 vCPUs (AMD EPYC).", "Together these used 5.4 vCPU-hours and 77 s of an H100."]}}